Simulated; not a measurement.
{"title": "HCl breaking the Si–O back bond of (*O)₃Si(OH), on α-cristobalite SiO₂(101) with 4.9 single silanols per nm²", "sort": "cleavage of a back bond", "process": "chemical etching, by neutral molecules or atoms in a vacuum, with no ions, light or solvent", "equation": "(*O)₃Si(OH) + HCl(g) → (*O)₂SiCl(OH) + *OH", "notation": "A star marks an atom that is bound to the rest of the solid, a dot a dangling bond, and (g) one molecule or atom in the gas.", "surface": "α-cristobalite SiO₂(101) with 4.9 single silanols per nm².", "molecules": ["HCl, hydrogen chloride"], "series": [{"series": "A molecule breaks one of a surface atom's bonds (the proton's relay: none; the surface: α-cristobalite SiO₂(101) with 4.9 single silanols per nm²; the site: 1; the bond: to *O (a back bond); the atom's end groups: (OH); the atom's bonds to the solid: 3)", "what_changes": "the etchant", "here": "HCl"}, {"series": "A molecule breaks one of a surface atom's bonds (the etchant: HCl; the proton's relay: none; the surface: α-cristobalite SiO₂(101) with 4.9 single silanols per nm²; the site: 1; the bond: to *O (a back bond); the atom's bonds to the solid: 3)", "what_changes": "the atom's end groups", "here": "(OH)"}, {"series": "A molecule breaks one of a surface atom's bonds (the etchant: HCl; the proton's relay: none; the atom's end groups: (OH); the atom's bonds to the solid: 3; the kind of bond: one to the solid)", "what_changes": "the surface and its site, and where an atom has unlike bonds the one that breaks", "here": "α-cristobalite SiO₂(101) with 4.9 single silanols per nm²; site 1; (*O)₃Si(OH); bond to *O (a back bond)"}], "method": {"slab": "The slab was cut from the bulk crystal, with two sheets of tetrahedra. Its lowest layers are held at the bulk's places, and their cut bonds are capped with H. Its top was annealed with the learned potential PET-MAD-S 1.6, and r²SCAN+rVV10 then chose among several forms. For this record DFT relaxed all but the 40 held atoms of the slab's 112 (Si₃₂H₁₆O₆₄), in a periodic cell of 12.86 by 12.86 Å at 99° (1.63 nm²) that is 22.5 Å high.", "dft": "Plane-wave PAW DFT, with a cutoff of 540 eV (around which the plane waves fade out), the Γ point alone, Gaussian smearing of 0.01 eV and a dipole correction. Each gas is one molecule in a box, at the same cutoff. Structures were converged on r²SCAN+rVV10's own forces, to 0.03 eV/Å unless a doubt says otherwise, by our optimiser, in which a learned potential only chooses the next point. Each energy is then a single point with a search for lower electronic states, magnetic ones included. The values in HSE06-D3(BJ), rev-vdW-DF2, RPBE and ωB97M-V are such single points on r²SCAN+rVV10's structures, and not those methods' own minima or saddles. RPBE has no dispersion term, so can put a state that dispersion binds, as it does a large adsorbed molecule, far too high.", "search": "Paths were searched with the potential PET-MAD (PET-MAD-S 1.6, learned from r²SCAN without spin), with D3(BJ) added. From 3 choices of reacting atoms it relaxed 160 poses with the bonds half made, tried to climb from 11 of them to saddles, and drove the bonds from 16 other starts, and found 21 paths, repeats included. 5 of the lowest paths were then tried in DFT. The record gives one that runs downhill from the gas if there is one, and otherwise the lowest, preferring those without side reactions. Each saddle has a negative curvature in DFT, and was followed down on both sides. A lower path, or another reaction altogether, may exist. Any barrier between the gas and the path's start wasn't searched for in DFT. Beside those counts, a second search from 40 new starts, with another learned potential, offered DFT two further paths. The lowest product was also sought by a second search, from new starts.", "clusters": "A value “on a cluster” is the slab's in ωB97M-V, plus the named method's less ωB97M-V's on H7ClO4Si2, which is cut from each structure around the reacting atoms, with H on its 5 cut bonds. A gas is its own cluster. Those runs are the DFT code's, all-electron and scalar-relativistic, with the functionals in x2c-TZVPPall with added diffuse functions, and with no counterpoise correction. CCSD(T) is on restricted Hartree–Fock orbitals, with a frozen core and frozen natural orbitals, in x2c-TZVPPall, and MP2 adds the step to x2c-QZVPPall with diffuse functions, without extrapolating. Whatever the cluster leaves out, such as most of a molecule's binding by dispersion, stays the hybrid's. As a test of the cut, the change from r²SCAN+rVV10 to ωB97M-V in the barrier differs by 0.02 eV between cluster and slab, or 2% of that value. The lowest product has a cluster of its own, around its reacting atoms and any other changed bonds, which is cut from the surface before the step too. No test of that cut is given.", "zero_point_terms": "They are harmonic, from the vibrations of 9 atoms at and around the reacting bonds, with all the others held.", "warnings": "The optimiser's points go through the program's interface for dynamics, which can warn of a trajectory's energy whenever the search jumps to an unrelated structure. A real change of electronic state at a given structure shows against its single point, and is then listed as a doubt."}, "known_errors": ["Where 17 saddles from the same search were set against experiments, mostly for small molecules on silicon and metals, r²SCAN+rVV10's energy from the gas was off by 0.38 eV on average (70% of their mean size), and too low in 16. Against seven measured activation energies of eliminations from silanes, halodisilanes and germanes in the gas, r²SCAN+rVV10 with zero-point terms was off by 0.18 eV on average (8%), and missed our mark on the changes between like reactions (0.28 eV off, or about 100% of their mean size). On those molecules ωB97M-V (7%) and CCSD(T) (5%) met our marks. The highest step of one atom's removal didn't predict the measured activation energies of eight whole etches of Si and SiO₂, and missed our mark. Three of those, all by halogens or their atoms, had a stage for which no path to a stable product was found, and the other five were off by 0.8 eV on average (about 80%).", "In a random 44 steps with a whole barrier, a harder search from another seed moved that by a mean 0.04 eV (3%), and lowered no highest saddle by over 0.05 eV, but in two it found only a barrier 0.3 or 0.5 eV (5 or 48%) higher. Of eight with a partial or stray path, it lowered one by 1.05 eV (75% of those barriers' mean). Of 11 with no barrier, it gave a saddle in one. ", "Energies are electronic ones, extrapolated to no smearing, with no zero-point, thermal or entropy terms and no spin–orbit coupling. They hold for this slab and coverage, and the slab's size wasn't varied for this case."], "reacting_bonds": {"mechanism_searched": "The reacting Si atom gains Cl, and the O atom from which it parts gains H.", "site_and_mechanism": "directly", "bonds_to_form": ["Si81–Cl113", "O85–H114"], "bonds_to_break": ["Cl113–H114", "Si81–O85"]}, "outcome": "One saddle was found on the path.", "values": [{"quantity": "barrier", "definition": "The energy of the saddle less that of the adsorbed complex. The path itself starts 0.17 eV above the latter, and no barrier between those two was calculated.", "eV": {"r²SCAN+rVV10": 1.34, "CCSD(T) on a cluster": 1.4, "HSE06-D3(BJ)": 1.35, "rev-vdW-DF2": 1.34, "RPBE": 1.45, "ωB97M-V": 1.29}, "agreement": "The slab's 4 methods with dispersion span 0.06 eV, or 4% of r²SCAN+rVV10's value.", "zero_point_term_to_add_eV": {"r²SCAN+rVV10": 0.08}}, {"quantity": "saddle's energy from the gas", "definition": "The energy of the saddle less that of the reactants apart. It's negative where the saddle lies below the gas's level.", "eV": {"r²SCAN+rVV10": 0.91, "CCSD(T) on a cluster": 1.08, "HSE06-D3(BJ)": 0.9, "rev-vdW-DF2": 0.94, "RPBE": 1.32, "ωB97M-V": 0.96}, "agreement": "The slab's 4 methods with dispersion agree on the sign, and span 0.06 eV, or 7% of r²SCAN+rVV10's value. RPBE, without dispersion, has the same sign as r²SCAN+rVV10.", "zero_point_term_to_add_eV": {"r²SCAN+rVV10": 0.15}}, {"quantity": "reverse barrier", "definition": "The energy of the saddle less that of the path's end.", "eV": {"r²SCAN+rVV10": 0.08, "CCSD(T) on a cluster": 0.13, "HSE06-D3(BJ)": 0.09, "rev-vdW-DF2": 0.01, "RPBE": -0.1, "ωB97M-V": 0.1}, "agreement": "The slab's 4 methods with dispersion span 0.09 eV. RPBE, without dispersion, has the opposite sign to r²SCAN+rVV10.", "zero_point_term_to_add_eV": {"r²SCAN+rVV10": 0.0}}, {"quantity": "largest rise", "definition": "Each method's own largest rise from one state to a later one, between the reactants and the products, among the states that it calculated. In r²SCAN+rVV10 it's from the adsorbed complex to the saddle.", "eV": {"r²SCAN+rVV10": 1.34, "CCSD(T) on a cluster": 1.4, "HSE06-D3(BJ)": 1.35, "rev-vdW-DF2": 1.34, "RPBE": 1.55, "ωB97M-V": 1.29}, "agreement": "The slab's 4 methods with dispersion span 0.06 eV, or 4% of r²SCAN+rVV10's value.", "zero_point_term_to_add_eV": {"r²SCAN+rVV10": 0.08}}, {"quantity": "adsorption energy", "definition": "The energy of the adsorbed complex less that of the reactants apart. It's negative where the gas binds, before it reacts. Only places near the reacting sites were searched.", "eV": {"r²SCAN+rVV10": -0.43, "CCSD(T) on a cluster": -0.31, "HSE06-D3(BJ)": -0.44, "rev-vdW-DF2": -0.4, "RPBE": -0.13, "ωB97M-V": -0.33}, "agreement": "The slab's 4 methods with dispersion agree on the sign, and span 0.11 eV, or 26% of r²SCAN+rVV10's value. RPBE, without dispersion, has the same sign as r²SCAN+rVV10.", "zero_point_term_to_add_eV": {"r²SCAN+rVV10": 0.06}}, {"quantity": "reaction energy", "definition": "The energy of the path's end less that of the reactants apart. It's negative where the step releases energy. The product is the minimum in which this path ends, and may not be the lowest.", "eV": {"r²SCAN+rVV10": 0.82, "CCSD(T) on a cluster": 0.96, "HSE06-D3(BJ)": 0.82, "rev-vdW-DF2": 0.94, "RPBE": 1.42, "ωB97M-V": 0.86}, "agreement": "The slab's 4 methods with dispersion agree on the sign, and span 0.12 eV, or 15% of r²SCAN+rVV10's value. RPBE, without dispersion, has the same sign as r²SCAN+rVV10.", "zero_point_term_to_add_eV": {"r²SCAN+rVV10": 0.15}}, {"quantity": "reaction energy to the lowest product found", "definition": "The same equation's energy, to the lowest product of a separate search over sites and conformers, which a learned potential proposed and DFT relaxed. No path to that product was calculated. This case's series take this value. Its route or site: directly. In it O57 is bonded to H114 and Si53; Si81 is bonded to O78, O85, O105 and Cl113; Cl113 is bonded to Si81; H114 is bonded to O57.", "eV": {"r²SCAN+rVV10": 0.02, "CCSD(T) on a cluster": 0.14, "HSE06-D3(BJ)": 0.03, "rev-vdW-DF2": 0.09, "RPBE": 0.43, "ωB97M-V": 0.04}, "agreement": "The slab's 4 methods with dispersion agree on the sign, and span 0.07 eV."}], "rate_constants": {"about": "log₁₀ of rates in s⁻¹ over one saddle at one site, by harmonic transition-state theory. Each takes its method's energies, and r²SCAN+rVV10's quantum vibrations of the atoms that the zero-point terms cover, with those under 50 cm⁻¹ raised to that. The spread is that of the methods with dispersion. It isn't the whole error, since tunnelling, other paths, anharmonic motion and the other atoms' entropy are left out. None is given where a barrier is too low for the theory, or from a molecule that the method binds by under 3kT. They haven't been checked against measurements, and aren't rates of growth or etching.", "tables": [{"of": "From the gas over the saddle. It's for a free site and an ideal gas at 1 Torr, and holds while adsorbed molecules mostly desorb again. None is given where they would mostly fill the site.", "rates": [{"celsius": 25, "log10_per_second": {"r²SCAN+rVV10": -15.7, "CCSD(T) on a cluster": -18.7, "HSE06-D3(BJ)": -15.6, "rev-vdW-DF2": -16.3, "RPBE": -22.7, "ωB97M-V": -16.6}, "spread_in_decades": 3.1}, {"celsius": 250, "log10_per_second": {"r²SCAN+rVV10": -8.2, "CCSD(T) on a cluster": -9.9, "HSE06-D3(BJ)": -8.2, "rev-vdW-DF2": -8.6, "RPBE": -12.2, "ωB97M-V": -8.7}, "spread_in_decades": 1.7}, {"celsius": 600, "log10_per_second": {"r²SCAN+rVV10": -4.1, "CCSD(T) on a cluster": -5.2, "HSE06-D3(BJ)": -4.1, "rev-vdW-DF2": -4.4, "RPBE": -6.5, "ωB97M-V": -4.5}, "spread_in_decades": 1.1}]}, {"of": "From the adsorbed complex over the saddle. The molecule can desorb instead, so this doesn't rank gases by how readily they react.", "rates": [{"celsius": 25, "log10_per_second": {"r²SCAN+rVV10": -12.2, "CCSD(T) on a cluster": -13.1, "HSE06-D3(BJ)": -12.3, "rev-vdW-DF2": -12.2, "RPBE": null, "ωB97M-V": -11.3}, "spread_in_decades": 1.8}, {"celsius": 250, "log10_per_second": {"r²SCAN+rVV10": -1.8, "CCSD(T) on a cluster": -2.4, "HSE06-D3(BJ)": -1.9, "rev-vdW-DF2": -1.9, "RPBE": null, "ωB97M-V": -1.3}, "spread_in_decades": 1.1}, {"celsius": 600, "log10_per_second": {"r²SCAN+rVV10": 3.7, "CCSD(T) on a cluster": 3.3, "HSE06-D3(BJ)": 3.6, "rev-vdW-DF2": 3.6, "RPBE": null, "ωB97M-V": 4.0}, "spread_in_decades": 0.7}]}, {"of": "Backwards from the path's end over the saddle.", "rates": [{"celsius": 25, "log10_per_second": {"r²SCAN+rVV10": 10.8, "CCSD(T) on a cluster": 10.0, "HSE06-D3(BJ)": 10.7, "rev-vdW-DF2": null, "RPBE": null, "ωB97M-V": 10.6}}, {"celsius": 250, "log10_per_second": {"r²SCAN+rVV10": 11.4, "CCSD(T) on a cluster": 11.0, "HSE06-D3(BJ)": 11.3, "rev-vdW-DF2": null, "RPBE": null, "ωB97M-V": 11.3}}, {"celsius": 600, "log10_per_second": {"r²SCAN+rVV10": 11.7, "CCSD(T) on a cluster": 11.4, "HSE06-D3(BJ)": 11.6, "rev-vdW-DF2": null, "RPBE": null, "ωB97M-V": 11.6}}]}]}, "states": {"about": "All of these are r²SCAN+rVV10's, unless a key names another method. An atom's number is its place in the cell, and a bonded neighbour is any atom within about 1.3 times the sum of the covalent radii, which at a saddle can be a mere contact. Energies count from the surface before the step, with any arriving gas far away. An imaginary wavenumber is from DFT's curvature along a direction that the optimiser's model gave, so its size is a lower limit. Stiff vibrations are the harmonic ones above 1300 cm⁻¹, of the atoms around the reacting bonds alone. A slab's gap and edges are those of the whole thin slab at its k-points, surface states and underside included, so they aren't the material's own. Where a molecule has no bound empty level, its LUMO is a state of its box. The dipole is the whole cell's, and is positive where its positive end is on top.", "in_order": [{"state": "the surface before the step", "is": "a minimum", "lengths_Å": {"Si81–O85": 1.62}, "stiff_vibrations_per_cm": [3805], "bonded_neighbours_Å": {"Si81": "O85 1.62, O78 1.62, O57 1.62, O105 1.63", "O85": "Si81 1.62, Si61 1.62"}, "bader_charges_e": {"Si81": 3.35, "O85": -1.68}, "gap_eV": {"r²SCAN+rVV10": 6.72, "HSE06-D3(BJ)": 7.77}, "band_edges_from_the_vacuum_eV": {"r²SCAN+rVV10": {"highest_filled": -8.31, "lowest_empty": -1.59}, "HSE06-D3(BJ)": {"highest_filled": -9.17, "lowest_empty": -1.4}}, "dipole_e_Å": -0.08, "angles_deg": {"Si81–O85–Si61": 141}}, {"state": "the arriving gas", "is": "a molecule of HCl", "lengths_Å": {"Cl113–H114": 1.28}, "stiff_vibrations_per_cm": [2974], "bonded_neighbours_Å": {"Cl113": "H114 1.28", "H114": "Cl113 1.28"}, "bader_charges_e": {"Cl113": -0.29, "H114": 0.29}, "homo_lumo_gap_eV": {"r²SCAN+rVV10": 7.77, "HSE06-D3(BJ)": 8.29}}, {"state": "the adsorbed complex", "is": "a minimum off the path, the lowest that was found with the gas whole, which may lie at another site", "energy_eV": -0.43, "lengths_Å": {"Cl113–H114": 1.35, "H114–O105": 1.58, "Cl113–H102": 2.3}, "stiff_vibrations_per_cm": [2123, 3704], "bonded_neighbours_Å": {"H102": "O98 0.96", "O105": "H109 0.97, Si81 1.65", "Cl113": "H114 1.35", "H114": "Cl113 1.35"}, "bader_charges_e": {"H102": 0.62, "O105": -1.43, "Cl113": -0.46, "H114": 0.44, "sum over the atoms from the gas": -0.02}, "gap_eV": {"r²SCAN+rVV10": 6.67, "HSE06-D3(BJ)": 7.77}, "dipole_e_Å": -0.18}, {"state": "the path's start", "is": "a minimum", "energy_eV": -0.26, "lengths_Å": {"Si81–Cl113": 3.72, "O85–H114": 3.05, "Cl113–H114": 1.29, "Si81–O85": 1.62}}, {"state": "the saddle", "is": "a saddle", "energy_eV": 0.91, "lengths_Å": {"Si81–Cl113": 2.22, "O85–H114": 0.98, "Cl113–H114": 2.13, "Si81–O85": 1.97}, "angles_deg": {"H114–Cl113–Si81": 67, "O85–Si81–Cl113": 78, "Cl113–H114–O85": 112, "Si81–O85–H114": 103}, "imaginary_wavenumber_per_cm": 33, "stiff_vibrations_per_cm": [3540, 3779], "bonded_neighbours_Å": {"Si81": "O78 1.63, O57 1.65, O105 1.67, O85 1.97, Cl113 2.22", "O85": "H114 0.98, Si61 1.68, Si81 1.97", "Cl113": "Si81 2.22", "H114": "O85 0.98"}, "bader_charges_e": {"Si81": 3.28, "O85": -1.5, "Cl113": -0.77, "H114": 0.64, "sum over the atoms from the gas": -0.13}, "gap_eV": {"r²SCAN+rVV10": 6.1, "HSE06-D3(BJ)": 7.0}, "dipole_e_Å": -0.12}, {"state": "the path's end", "is": "a minimum", "energy_eV": 0.82, "lengths_Å": {"Si81–Cl113": 2.07, "O85–H114": 0.96, "Cl113–H114": 2.26, "Si81–O85": 2.7}, "stiff_vibrations_per_cm": [3670, 3805], "bonded_neighbours_Å": {"Si81": "O57 1.61, O78 1.62, O105 1.63, Cl113 2.07", "O85": "H114 0.96, Si61 1.61", "Cl113": "Si81 2.07", "H114": "O85 0.96"}, "bader_charges_e": {"Si81": 3.28, "O85": -1.45, "Cl113": -0.78, "H114": 0.62, "sum over the atoms from the gas": -0.16}, "gap_eV": {"r²SCAN+rVV10": 6.32, "HSE06-D3(BJ)": 7.24}, "dipole_e_Å": 0.06}]}, "structures": {"about": "Positions in Å of the reacting groups and the atoms that hold them, with the vacuum along +z. The minima and saddles are r²SCAN+rVV10's. The slab is periodic in its plane, so two bonded atoms may be printed a cell apart.", "the path's start": "O57 5.29 11.13 11.63; Si61 7.38 14.04 11.86; O78 3.75 13.11 12.41; Si81 5.09 12.26 12.77; O85 6.33 13.29 12.83; O105 4.92 11.44 14.16; Cl113 4.31 14.83 15.34; H114 4.49 15.32 14.16", "the saddle": "O57 5.56 11.35 11.71; Si61 7.43 14.07 11.80; O78 3.73 13.08 12.43; Si81 4.87 12.07 13.02; O85 6.36 13.36 12.89; O105 4.22 10.65 13.61; Cl113 4.96 12.87 15.09; H114 6.35 13.79 13.76", "the path's end": "O57 5.47 11.20 11.83; Si61 7.50 14.22 11.77; O78 3.61 12.87 12.55; Si81 4.61 11.71 13.09; O85 6.35 13.74 12.80; O105 3.82 10.37 13.60; Cl113 5.45 12.22 14.92; H114 6.52 13.83 13.74"}, "run_times": ["search for the lowest product with the learned potential PET-MAD and D3(BJ) (114 atoms): 561 s on 16 vCPUs (AMD EPYC).", "search for the step's paths with the learned potential PET-MAD and D3(BJ) (114 atoms): 4,660 s on 16 vCPUs (AMD EPYC).", "starts for a second search with the learned potential PET-MAD and D3(BJ) (114 atoms): 435 s on 8 vCPUs (AMD EPYC).", "searches for saddles and their ends with a learned potential, and not DFT (114 atoms): 55 s on one shared H100.", "single points on a second search's paths with the learned potential PET-MAD and D3(BJ) (114 atoms): 188 s on 4 vCPUs (AMD EPYC).", "r²SCAN+rVV10 relaxation, with the learned potential PET-MAD choosing the steps, 9 runs (112 to 114 atoms): 31 to 62 s each on 16 vCPUs (AMD EPYC, Intel Xeon).", "r²SCAN+rVV10 single point, with a search for lower electronic states, 12 runs (112 to 114 atoms): 32 to 50 s each on 16 vCPUs (AMD EPYC).", "r²SCAN+rVV10 relaxation of a molecule in the DFT code, with the learned potential PET-MAD choosing the steps (2 atoms): 11 s on 8 vCPUs (AMD EPYC).", "r²SCAN+rVV10 single point of a molecule in the DFT code, with a search for lower electronic states (2 atoms): 15 s on 8 vCPUs (AMD EPYC).", "r²SCAN+rVV10 search for saddles and their ends in the DFT code, with the learned potential PET-MAD choosing the steps (114 atoms): 553 s on 16 vCPUs (AMD EPYC).", "first guesses at the step's saddles with the learned potential PET-MAD and D3(BJ) (114 atoms): 460 s on 16 vCPUs (AMD EPYC).", "relaxations with a learned potential, and not DFT (114 atoms): 105 s on one shared H100.", "checks of the proposed structures with the learned potential PET-MAD and D3(BJ) (114 atoms): 23 s on 8 vCPUs (AMD EPYC).", "rev-vdW-DF2 single point, with a search for lower electronic states, 2 runs (112 to 114 atoms): 28 to 77 s each on 16 vCPUs (AMD EPYC).", "RPBE single point, with a search for lower electronic states, 2 runs (112 to 114 atoms): 18 to 20 s each on 16 vCPUs (AMD EPYC).", "HSE06-D3(BJ) single point, with a search for lower electronic states (114 atoms): 191 s on 16 vCPUs (AMD EPYC).", "ωB97M-V single point, with a search for lower electronic states (114 atoms): 569 s on 16 vCPUs (AMD EPYC).", "rev-vdW-DF2 single point of a molecule in the DFT code, with a search for lower electronic states (2 atoms): 12 s on 8 vCPUs (AMD EPYC).", "RPBE single point of a molecule in the DFT code, with a search for lower electronic states (2 atoms): 6 s on 8 vCPUs (AMD EPYC).", "HSE06-D3(BJ) single point of a molecule in the DFT code, with a search for lower electronic states (2 atoms): 14 s on 8 vCPUs (AMD EPYC).", "ωB97M-V single point of a molecule in the DFT code, with a search for lower electronic states (2 atoms): 33 s on 8 vCPUs (AMD EPYC).", "HSE06-D3(BJ) single point, with a search for lower electronic states (112 atoms): 17 s on one H100.", "ωB97M-V single point, with a search for lower electronic states (112 atoms): 22 s on one H200.", "rev-vdW-DF2 single points on 3 structures in the DFT code, with a search for lower electronic states (114 atoms): 73 s on 16 vCPUs (AMD EPYC).", "RPBE single points on 3 structures in the DFT code, with a search for lower electronic states (114 atoms): 55 s on 16 vCPUs (AMD EPYC).", "HSE06-D3(BJ) single points on 3 structures in the DFT code, with a search for lower electronic states (114 atoms): 40 s on one H200.", "ωB97M-V single points on 3 structures in the DFT code, with a search for lower electronic states (114 atoms): 94 s on one H200.", "r²SCAN+rVV10 force constants by finite differences in the DFT code, 4 runs (112 to 114 atoms): 238 to 321 s each on 16 vCPUs (AMD EPYC).", "r²SCAN+rVV10 force constants by finite differences in the DFT code (2 atoms): 27 s on 8 vCPUs (AMD EPYC).", "single points of a molecule or a capped cluster in HSE06-D3(BJ), ωB97M-V, r²SCAN+rVV10, in a triple-zeta basis, in the DFT code, 7 runs (2 to 14 atoms): 3 to 12 s each on 8 vCPUs (AMD EPYC, AMD EPYC 9755).", "CCSD(T) of a molecule or a capped cluster in a triple-zeta basis, with MP2 in a quadruple-zeta one, in the DFT code, 6 runs (12 to 14 atoms): 23 to 53 s each on 16 vCPUs (AMD EPYC, AMD EPYC 9755).", "CCSD(T) of a molecule or a capped cluster in a triple-zeta basis, with MP2 in a quadruple-zeta one, in the DFT code (2 atoms): 3 s on 8 vCPUs (AMD EPYC)."]}